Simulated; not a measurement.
{"formula": "ZrFe3", "space_group": "R-3m", "property": "orbital make-up of the electronic states", "method": {"name": "r²SCAN, with Löwdin's projections of the states", "program": "our DFT code", "known_error": "In our tests on 61 crystals, our DFT code and VASP agreed within 0.05 eV on a centre and 1 point on a share nine times in ten, but another choice of orbitals often changes a share by 10 to 60% of itself, and typically moves a centre by 0.1 eV, or by 0.3 for an early metal's d and 0.7 for a metal's p."}, "notes": ["Our DFT code projects the states on free atoms' orbitals, made orthogonal by Löwdin's method, and our own script averages over energy, so counts and shares are approximate.", "A shell's centre is the mean energy of the middle 80% of its filled states, over all its element's atoms, and its marks are the means around their 10% and 90% points. Its count includes its share of the bonds, so a formally empty shell has one too.", "Energies are from the Fermi level, and states are counted down to −12 eV, or −17 for Zr 4d. A shell may have gaps between its marks, so its centre is a mean and needn't be a level. Weight in a distant band can pull a mark far out, and the centre too.", "Densities of states are of both spins, and are converged to about 5%, except beside narrow peaks and in dips. Those at the Fermi level are averaged over about 0.1 eV, so beside a steep edge they take in its tail.", "The rest of the states lies in shells that aren't named, such as most elements' outer s, or in no orbital, as between the atoms. Most metals' empty p shells aren't projected on, so their neighbours' counts and shares take in part of that weight.", "The remaining notes are on the crystal's structure and ground state.", "r²SCAN puts the magnetic metals Cr, Fe and Co too low in energy beside many of their compounds, so one that has been made can seem unstable, most of all where that element is among its competing phases.", "r²SCAN can give a metal moments that are too large, or that the real one lacks, and can choose the wrong order."], "values": {"filled_shells": {"Zr 4d": {"electrons_per_atom": 3.1, "centre_eV": -2.32, "lower_mark_eV": -4.4, "upper_mark_eV": -0.7}, "Fe 3d": {"electrons_per_atom": 6.8, "centre_eV": -2.48, "lower_mark_eV": -4.3, "upper_mark_eV": -0.9}}, "states_at_the_fermi_level_per_eV_per_atom": 0.41, "mean_states_per_eV_per_atom_in_ranges_from_the_fermi_level": {"−1.5 to 0 eV": 1.2, "−0.3 to 0 eV": 0.46, "0 to 0.3 eV": 0.45, "0 to 1.5 eV": 0.88}, "shares_at_the_fermi_level_percent": {"Fe 3d": 56, "Zr 4d": 22, "the rest": 21}, "states_at_the_fermi_level_per_eV_per_atom_of_its_element": {"Zr 4d": 0.37, "Fe 3d": 0.31}}, "structure": {"cell": {"a": 4.97, "c": 24.014}, "sites": [["Zr", "3a", 0, 0, 0], ["Zr", "6c", 0, 0, 0.1418], ["Fe", "3b", 0, 0, 0.5], ["Fe", "6c", 0, 0, 0.3329], ["Fe", "18h", 0.166, 0.834, 0.2502]], "relaxed_in": "r²SCAN", "starting_structure": "a calculated one from the Alexandria database"}, "ground_state": {"method": "r²SCAN", "program": "our DFT code", "energy_above_hull_meV_per_atom": 21, "magnetic_order": "ferrimagnetic"}, "notes_on_the_results": {"notes": ["Within 1.5 eV of the Fermi level the density of states, per eV and atom and averaged over about 0.1 eV, is highest (1.87) at −1.10 eV. Within 1.5 eV of the Fermi level it is lowest (0.41) at +0.05 eV."]}, "run_times": {"this_property": ["Our DFT code, r²SCAN single point with density of states (12 atoms, 9×9×9 k-mesh, 16×16×16 k-mesh for the density of states, spin-polarised): 1.9 min on 16 vCPUs (AMD EPYC)."]}}